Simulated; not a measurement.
{"formula": "Ba2Au3AlSn4", "space_group": "P-4m2", "property": "electric field gradients and quadrupole couplings", "method": {"name": "r²SCAN", "program": "dft", "known_error": "These runs use's own PAW data, which differ from the ground state's."}, "notes": ["The gradients are for atoms at rest. Vzz is the tensor's principal value of largest size. A coupling is the size of eQVzz/h, for the isotope's tabulated quadrupole moment Q (Stone, IAEA, INDC(NDS)-0833, 2021). A site's number counts its element's sites in the structure's order.", "Spin–orbit coupling is left out, which can move the gradients at and beside Au and Sn. In our tests it moved some heavy elements' by next to nothing, and Bi's in Bi₂Se₃ by over half."], "caution": "Some of these results are doubtful; see the notes after them.", "values": {"sites": {"Ba": {"Vzz_1e21_V_per_m2": 4.65, "asymmetry": 0.53, "isotope": "137Ba", "quadrupole_coupling_size_MHz": 26.5, "highest_NQR_line_MHz": 13.9}, "Au1": {"Vzz_1e21_V_per_m2": -12.1, "asymmetry": 0.0, "Vzz_axis": "along c", "isotope": "197Au", "quadrupole_coupling_size_MHz": 160, "highest_NQR_line_MHz": 79.8}, "Au2": {"Vzz_1e21_V_per_m2": -7.61, "asymmetry": 0.0, "Vzz_axis": "along c (towards a neighbouring Sn)", "isotope": "197Au", "quadrupole_coupling_size_MHz": 101, "highest_NQR_line_MHz": 50.3}, "Al": {"Vzz_1e21_V_per_m2": -1.92, "asymmetry": 0.0, "isotope": "27Al", "quadrupole_coupling_size_MHz": 6.82, "highest_NQR_line_MHz": 2.05}, "Sn1": {"Vzz_1e21_V_per_m2": -15.6, "asymmetry": 0.0}, "Sn2": {"Vzz_1e21_V_per_m2": -15.3, "asymmetry": 0.0}, "Sn3": {"Vzz_1e21_V_per_m2": 1.44, "asymmetry": 0.3}}}, "structure": {"cell": {"a": 4.743, "c": 11.652}, "sites": [["Ba", "2g", 0, 0.5, 0.2474], ["Au", "1a", 0, 0, 0], ["Au", "2g", 0, 0.5, 0.6328], ["Al", "1b", 0.5, 0.5, 0], ["Sn", "1c", 0.5, 0.5, 0.5], ["Sn", "1d", 0, 0, 0.5], ["Sn", "2g", 0, 0.5, 0.8688]], "relaxed_in": "r²SCAN", "starting_structure": "a calculated one from the Alexandria database"}, "ground_state": {"method": "r²SCAN", "program": "dft", "energy_above_hull_meV_per_atom": 42, "magnetic_order": "none"}, "notes_on_the_results": {"notes": ["By Löwdin's projections in the DFT code, Au1's d orbitals hold 9.66 electrons, and dxy + dx²−y² − (dxz + dyz)/2 − dz² is 0.00, with z along the axis of Vzz; Au2's d orbitals hold 9.62 electrons, and dxy + dx²−y² − (dxz + dyz)/2 − dz² is −0.01, with z along the axis of Vzz. These counts move charge from anions to cations, so they compare only between sites with like neighbours, and to about 0.03 electron. A positive imbalance makes Vzz more positive, but uneven p orbitals, which aren't counted, often outweigh it.", "The gradient at Au1 and Au2 is less sure than the known error says. Those of linear gold(I) were 11 to 38% too small, and those of square-planar gold(III) up to 1.9 mm/s off, most of all where the measured one is near zero.", "At Ba, Al, Sn1, Sn2 and Sn3, a coarser mesh of k-points may change the gradient by up to a quarter, or by 0.04 × 10²¹ V/m² where it is small."]}, "run_times": {"this_property": ["r²SCAN single point with electric field gradients (10 atoms, 1,440 k-points): 2.4 min on 4 vCPUs (Intel Xeon).", "r²SCAN single point with electric field gradients on a coarser k-mesh as a check (10 atoms, 726 k-points): 99 s on 4 vCPUs (Intel Xeon).", "r²SCAN single point (10 atoms, 384 k-points): 39 s on 4 vCPUs (AMD EPYC).", "Together these used 19 vCPU-minutes."]}}